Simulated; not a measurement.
{"subject": "A step of wet etching: the Si–Sb bond of SiH₂(OH)–SbH₂, attacked in water by HF₂⁻, with 3 further water molecules", "context": "The cluster is a free molecule that stands for one site of antimony-doped silicon, with no lattice to hold it. The etchant is met in buffered and dilute HF. Clusters and etchants are crossed systematically, so this needn't be a workable etch, and one step's rate isn't a film's etch rate.", "cluster_smiles": "O[SiH2:1][SbH2:2]", "etchant_smiles": "[F-:3].F", "numbered_atoms": "1 is the centre, 2 leaves it, and 3 or an atom like it attacks. Protons on N, O, S and halogens are free to move, so the names are of the starting forms.", "total_charge": -1, "method": {"search": "A learned potential (OrbMol-v2), with a correction for the solvent that we fitted to DFT, searched at random for the complexes, intermediates and saddles, with protons passing directly or by way of the other molecules. It kept only paths on which the named etchant breaks the named bond, though a water may bind the centre too, and which leave the cluster's other bonds whole. So an attack by another of the molecules, on another bond or on a capping group may be faster. Most of that search ran on a quicker network that we taught to copy the potential, which then refined the lowest. All structures are closed shells, so no path by way of radicals, or of the solid's own electrons and holes, was searched.", "structures_and_vibrations": "B3LYP-D4 in PySCF, in a C-PCM continuum of water with SMD's radii (but at least 2 Å for metals), then converged the lowest candidates, followed each saddle downhill to both its ends by relaxations in short steps, and gave the vibrations, by differences of its forces. Its basis is def2-SVP on H to F, and def2-TZVP on heavier atoms without the main groups' f functions, with diffuse functions on N, chalcogens and halogens. Every structure, vibration and energy here is from DFT or beyond. ", "energies": "Final energies are single points by PySCF, in the def2-TZVPD basis with density fitting, in SMD's continuum of water at 25 °C, with SMD18's radii for Br and I and at least 2 Å for each metal. Elements past Kr have def2's scalar-relativistic core potentials, and there is no other relativity, no spin–orbit coupling and no counterpoise correction. The second continuum is C-PCM, with 1.2 times the van der Waals radii (1.32 Å for H, and at least 2.4 Å for metals) and no surface tensions. The values in a vacuum are on the same structures. There most ions with two or more negative charges don't bind their last electrons, which only the basis holds in. CCSD(T) is a composite estimate of its basis limit in a vacuum, with ωB97M-V's solvation energy added: Hartree–Fock in quadruple zeta, MP2's correlation extrapolated from triple and quadruple zeta (both by PySCF), and Psi4's DLPNO-CCSD(T) less its local MP2 in triple zeta, with its normal cut-offs, but for a tight one on pairs and looser ones on triples. The bases are jun-cc-pV(n+d)Z for H, B to F and Al to Cl, cc-pwCVnZ for the d block, and aug-cc-pwCVnZ less its highest diffuse shell for the heavier p block, with core potentials from Cu on. The d block's outer cores and the heavier p block's d shells are correlated, and other cores are frozen. On 14 small reactions of ours, the local approximation was 0.014 eV (0.6% of their mean size) from canonical CCSD(T) on average, and at most 0.04 eV (3%), and bound every complex a little too weakly.", "charges_and_bond_orders": "Charges, Wiberg's bond orders (both in intrinsic atomic orbitals) and frontier levels are ωB97M-V's in SMD. Atoms are numbered by their lines in that point's own structure, and angles are in degrees.", "free_energies": "A free energy adds to each method's energy the zero-point and thermal terms of a rigid rotor and harmonic oscillator, with Grimme's free-rotor entropy for soft modes, at 1 mol/L. Each state is the lowest arrangement that was found for it, with no symmetry number or entropy of conformers, so values are for one bond. Changes of conformer and of hydrogen bonds, the moves of protons away from an intermediate's centre or within the reactants' and products' complexes, and a metal's uptake of water are all taken to be fast.", "barriers_and_rates": "The barrier is the largest rise in free energy along the path, from the separate reactants, their complex, or any intermediate that is reached before that rise's top. B3LYP-D4, with estimated thermal terms, judges which minima off the path are so reached. But where such a minimum seemed deep enough to raise the barrier, and its way in lay within about 30 kJ/mol of that top, ωB97M-V at 25 °C settles it for all methods. Every method's barrier is along the path that is lowest by ωB97M-V, which needn't be its own lowest. Rates are Eyring's, with no tunnelling or recrossing. The continuum is that of pure water at 25 °C at every temperature, which is a rough stand-in for a hot or concentrated bath, and its own entropy is counted in the energy. Bringing molecules together costs a gas's entropy here, so a barrier from the separate reactants probably grows too fast with temperature, by roughly 15 kJ/mol in 100 K, and these rates give no reliable activation energy."}, "known_errors": "These calculations missed their check against measurements, in every method. On 31 measured rates of molecules in water, ωB97M-V's barriers are 13 kJ/mol (17%) off on average, which is over a hundredfold in rate. It orders 49 of 53 clearly different pairs of molecules' rates rightly, but its differences are about as far off as the measured ones are large. Against 19 etch rates of Si, Ge and their compounds, each taken as one site's barrier, it's 27 kJ/mol (30%) off, and orders only 16 of 21 clear pairs rightly, so it doesn't predict selectivities. Its 22 activation energies are 30 kJ/mol (51%) too low on average. No molecule tested an oxidation, fluoride's attack on Si, or any bond of Si or Ge but Si–O, and nothing tested HfO₂, ZrO₂, a low-k film or any III–V compound but AlN. In our own tests, three new searches in place of the one, with an earlier and less thorough way of following them up, moved 102 barriers by 4 kJ/mol (6%) on average, 13 of them by over 10, and by at most 26. Converging and vibrating the structures again in a triple-zeta basis on every atom moved 21 smaller cases' barriers by 1.2 kJ/mol (1.4%) on average, and by at most 4. The forces leave out the grid's response. Adding it, on a finer grid, moved 34 structures' free energies by 0.3 kJ/mol on average (0.4% of a typical barrier), and by at most 3.", "separate_reactants": {"about": "The zero of every level is the cluster alone at 1 mol/L, and the etchant together with its waters at 1 mol/L, each in the continuum. The etchant's waters are arranged as in a further search, for forms with fewer hydrogen bonds, whose softer vibrations lower the free energy. ", "cluster": {"centre": "Si2", "centre's_charge": 0.86, "centre's_neighbours": [{"atoms": "Si2–Sb3", "group": "SbH₂, which leaves", "length_ang": 2.596, "bond_order": 0.99, "charge": 0.19}, {"atoms": "Si2–O1", "group": "OH", "length_ang": 1.67, "bond_order": 0.74, "charge": -0.91, "hydrogen_bonds_accepted": 0, "angle_from_the_leaving_atom": 115}, {"atoms": "Si2–H5", "group": "H", "length_ang": 1.489, "bond_order": 0.9, "charge": -0.18, "angle_from_the_leaving_atom": 109}, {"atoms": "Si2–H6", "group": "H", "length_ang": 1.483, "bond_order": 0.92, "charge": -0.16, "angle_from_the_leaving_atom": 111}], "highest_filled_eV": -8.729, "lowest_empty_eV": 1.001}, "etchant_with_its_waters": {"molecules": "HF₂⁻ + 3 H₂O", "highest_filled_eV": -11.33, "imaginary_modes_counted_as_real_per_cm": ["52i"]}}, "mechanism": "associative: the centre takes a new group, and the bond breaks afterwards", "lowest_path_found": [{"point": "the reactants' complex", "molecules": "SbSiH₅O + HF₂⁻ + 3 H₂O", "free_energy_at_25_C_kJ_per_mol": {"ωB97M-V": 26.0, "PBE0-D3(BJ)": 21.7, "r²SCAN-D4": 17.0, "LC-ωPBE-D3(BJ)": 30.0, "CCSD(T)": 29.1, "ωB97M-V in C-PCM": 25.6}, "energy_without_thermal_terms_by_ωB97M-V_kJ_per_mol": -44.3, "centre": "Si2", "centre's_charge": 0.86, "centre's_neighbours": [{"atoms": "Si2–Sb3", "group": "SbH₂, which leaves", "length_ang": 2.601, "bond_order": 0.98, "charge": 0.19}, {"atoms": "Si2–O1", "group": "OH", "length_ang": 1.659, "bond_order": 0.75, "charge": -0.91, "hydrogen_bonds_accepted": 1, "angle_from_the_leaving_atom": 116}, {"atoms": "Si2–H10", "group": "H", "length_ang": 1.49, "bond_order": 0.9, "charge": -0.18, "angle_from_the_leaving_atom": 108}, {"atoms": "Si2–H11", "group": "H", "length_ang": 1.484, "bond_order": 0.92, "charge": -0.16, "angle_from_the_leaving_atom": 109}], "imaginary_modes_counted_as_real_per_cm": ["9i"]}, {"point": "saddle 1", "what": "Between the two ends of its descents, Si2–F4 forms.", "unstable_mode_per_cm": "17i", "that_mode_mostly_changes": ["Si2–F4"], "free_energy_at_25_C_kJ_per_mol": {"ωB97M-V": 57.7, "PBE0-D3(BJ)": 56.8, "r²SCAN-D4": 52.7, "LC-ωPBE-D3(BJ)": 59.3, "CCSD(T)": 67.3, "ωB97M-V in C-PCM": 51.5}, "energy_without_thermal_terms_by_ωB97M-V_kJ_per_mol": -13.1, "centre": "Si2", "centre's_charge": 0.88, "centre's_neighbours": [{"atoms": "Si2–Sb3", "group": "SbH₂, which leaves", "length_ang": 2.6, "bond_order": 0.96, "charge": 0.15}, {"atoms": "Si2–O1", "group": "OH", "length_ang": 1.706, "bond_order": 0.66, "charge": -0.94, "hydrogen_bonds_accepted": 0, "angle_from_the_leaving_atom": 106}, {"atoms": "Si2–F4", "group": "F", "length_ang": 2.416, "bond_order": 0.14, "charge": -0.68, "hydrogen_bonds_accepted": 2, "angle_from_the_leaving_atom": 78}, {"atoms": "Si2–H10", "group": "H", "length_ang": 1.477, "bond_order": 0.92, "charge": -0.17, "angle_from_the_leaving_atom": 115}, {"atoms": "Si2–H11", "group": "H", "length_ang": 1.483, "bond_order": 0.9, "charge": -0.19, "angle_from_the_leaving_atom": 116}]}, {"point": "intermediate 1", "what": "an adduct", "molecules": "SbSiH₅OF⁻ + HF + 3 H₂O", "free_energy_at_25_C_kJ_per_mol": {"ωB97M-V": 41.7, "PBE0-D3(BJ)": 41.3, "r²SCAN-D4": 37.9, "LC-ωPBE-D3(BJ)": 43.7, "CCSD(T)": 48.9, "ωB97M-V in C-PCM": 31.5}, "energy_without_thermal_terms_by_ωB97M-V_kJ_per_mol": -30.1, "centre": "Si2", "centre's_charge": 0.94, "centre's_neighbours": [{"atoms": "Si2–Sb3", "group": "SbH₂, which leaves", "length_ang": 2.62, "bond_order": 0.94, "charge": 0.09}, {"atoms": "Si2–O1", "group": "OH", "length_ang": 1.88, "bond_order": 0.45, "charge": -0.81, "hydrogen_bonds_accepted": 2, "angle_from_the_leaving_atom": 91}, {"atoms": "Si2–F5", "group": "F", "length_ang": 1.768, "bond_order": 0.42, "charge": -0.69, "hydrogen_bonds_accepted": 0, "angle_from_the_leaving_atom": 90}, {"atoms": "Si2–H10", "group": "H", "length_ang": 1.487, "bond_order": 0.89, "charge": -0.21, "angle_from_the_leaving_atom": 118}, {"atoms": "Si2–H11", "group": "H", "length_ang": 1.49, "bond_order": 0.89, "charge": -0.21, "angle_from_the_leaving_atom": 122}]}, {"point": "saddle 2", "what": "Between the two ends of its descents, Si2–Sb3 breaks and H18 moves from F5 to O6.", "unstable_mode_per_cm": "53i", "that_mode_mostly_changes": ["Si2–Sb3"], "free_energy_at_25_C_kJ_per_mol": {"ωB97M-V": 35.9, "PBE0-D3(BJ)": 39.2, "r²SCAN-D4": 33.9, "LC-ωPBE-D3(BJ)": 49.0, "CCSD(T)": 39.9, "ωB97M-V in C-PCM": 19.3}, "energy_without_thermal_terms_by_ωB97M-V_kJ_per_mol": -33.7, "note": "By ωB97M-V, with the thermal terms, it lies under a neighbouring minimum, and so is no barrier from that side.", "centre": "Si2", "centre's_charge": 1.34, "centre's_neighbours": [{"atoms": "Si2–Sb3", "group": "SbH₂, which leaves", "length_ang": 3.334, "bond_order": 0.3, "charge": -0.49}, {"atoms": "Si2–O1", "group": "OH", "length_ang": 1.654, "bond_order": 0.74, "charge": -0.89, "hydrogen_bonds_accepted": 1, "angle_from_the_leaving_atom": 85}, {"atoms": "Si2–F4", "group": "F", "length_ang": 1.662, "bond_order": 0.53, "charge": -0.63, "hydrogen_bonds_accepted": 0, "angle_from_the_leaving_atom": 174}, {"atoms": "Si2–H10", "group": "H", "length_ang": 1.471, "bond_order": 0.87, "charge": -0.21, "angle_from_the_leaving_atom": 75}, {"atoms": "Si2–H11", "group": "H", "length_ang": 1.47, "bond_order": 0.88, "charge": -0.2, "angle_from_the_leaving_atom": 82}], "other_changing_bonds": [{"atoms": "F5–H18", "length_ang": 1.043, "bond_order": 0.52}, {"atoms": "O6–H18", "length_ang": 1.354, "bond_order": 0.3}]}, {"point": "intermediate 2", "what": "an intermediate with the bond broken and a new group on the centre", "molecules": "SiH₃OF + SbH₂⁻ + F⁻ + H₃O⁺ + 2 H₂O", "free_energy_at_25_C_kJ_per_mol": {"ωB97M-V": 22.6, "PBE0-D3(BJ)": 24.8, "r²SCAN-D4": 14.7, "LC-ωPBE-D3(BJ)": 34.6, "CCSD(T)": 29.5, "ωB97M-V in C-PCM": 7.7}, "energy_without_thermal_terms_by_ωB97M-V_kJ_per_mol": -47.1, "centre": "Si2", "centre's_charge": 1.44, "centre's_neighbours": [{"atoms": "Si2–Sb3", "group": "SbH₂, which leaves", "length_ang": 4.137, "bond_order": 0, "charge": -0.55}, {"atoms": "Si2–O1", "group": "OH", "length_ang": 1.629, "bond_order": 0.81, "charge": -0.92, "hydrogen_bonds_accepted": 1, "angle_from_the_leaving_atom": 86}, {"atoms": "Si2–F4", "group": "F", "length_ang": 1.631, "bond_order": 0.6, "charge": -0.6, "hydrogen_bonds_accepted": 0, "angle_from_the_leaving_atom": 155}, {"atoms": "Si2–H10", "group": "H", "length_ang": 1.472, "bond_order": 0.89, "charge": -0.19, "angle_from_the_leaving_atom": 87}, {"atoms": "Si2–H11", "group": "H", "length_ang": 1.474, "bond_order": 0.87, "charge": -0.2, "angle_from_the_leaving_atom": 50}]}, {"point": "saddle 3", "what": "Between the two ends of its descents, H14 moves from O6 to Sb3.", "unstable_mode_per_cm": "1321i", "that_mode_mostly_changes": ["O6–H14", "Sb3–H14"], "free_energy_at_25_C_kJ_per_mol": {"ωB97M-V": 38.9, "PBE0-D3(BJ)": 37.3, "r²SCAN-D4": 21.1, "LC-ωPBE-D3(BJ)": 48.2, "CCSD(T)": 47.6, "ωB97M-V in C-PCM": 24.4}, "energy_without_thermal_terms_by_ωB97M-V_kJ_per_mol": -23.5, "centre": "Si2", "centre's_charge": 1.44, "centre's_neighbours": [{"atoms": "Si2–Sb3", "group": "SbH₂, which leaves", "length_ang": 4.175, "bond_order": 0, "charge": -0.24}, {"atoms": "Si2–O1", "group": "OH", "length_ang": 1.621, "bond_order": 0.83, "charge": -0.94, "hydrogen_bonds_accepted": 1, "angle_from_the_leaving_atom": 83}, {"atoms": "Si2–F4", "group": "F", "length_ang": 1.633, "bond_order": 0.6, "charge": -0.6, "hydrogen_bonds_accepted": 0, "angle_from_the_leaving_atom": 157}, {"atoms": "Si2–H10", "group": "H", "length_ang": 1.474, "bond_order": 0.89, "charge": -0.2, "angle_from_the_leaving_atom": 87}, {"atoms": "Si2–H11", "group": "H", "length_ang": 1.476, "bond_order": 0.87, "charge": -0.21, "angle_from_the_leaving_atom": 52}], "other_changing_bonds": [{"atoms": "Sb3–H14", "length_ang": 2.018, "bond_order": 0.56}, {"atoms": "O6–H14", "length_ang": 1.261, "bond_order": 0.38}]}, {"point": "the products' complex", "molecules": "SiH₃OF₂⁻ + SbH₃ + 3 H₂O", "free_energy_at_25_C_kJ_per_mol": {"ωB97M-V": -71.8, "PBE0-D3(BJ)": -49.5, "r²SCAN-D4": -65.0, "LC-ωPBE-D3(BJ)": -58.1, "CCSD(T)": -64.9, "ωB97M-V in C-PCM": -72.5}, "energy_without_thermal_terms_by_ωB97M-V_kJ_per_mol": -139.0, "centre": "Si2", "centre's_charge": 1.45, "centre's_neighbours": [{"atoms": "Si2–Sb3", "group": "SbH₃, which leaves", "length_ang": 4.4, "bond_order": 0, "charge": 0.34}, {"atoms": "Si2–O1", "group": "OH", "length_ang": 1.695, "bond_order": 0.67, "charge": -0.88, "hydrogen_bonds_accepted": 1}, {"atoms": "Si2–F4", "group": "F", "length_ang": 1.747, "bond_order": 0.46, "charge": -0.69, "hydrogen_bonds_accepted": 0}, {"atoms": "Si2–F5", "group": "F", "length_ang": 1.766, "bond_order": 0.43, "charge": -0.65, "hydrogen_bonds_accepted": 1}, {"atoms": "Si2–H10", "group": "H", "length_ang": 1.485, "bond_order": 0.84, "charge": -0.26}, {"atoms": "Si2–H11", "group": "H", "length_ang": 1.486, "bond_order": 0.85, "charge": -0.25}]}], "barrier": {"at_25_C_kJ_per_mol": {"ωB97M-V": 57.7, "PBE0-D3(BJ)": 56.8, "r²SCAN-D4": 52.7, "LC-ωPBE-D3(BJ)": 59.3, "CCSD(T)": 67.3, "ωB97M-V in C-PCM": 51.5}, "range_over_the_methods_kJ_per_mol": 15.8, "that_range_as_percent_of_ωB97M-V's_barrier": 27, "by_ωB97M-V_it_runs": "from the separate reactants to saddle 1", "its_parts_by_ωB97M-V_kJ_per_mol": {"energy_in_a_vacuum": -55.3, "the_continuum": 42.1, "zero_point_energy": 11.4, "thermal_enthalpy": -5.2, "minus_T_times_entropy": 64.6}, "the_same_rise_by_the_structures'_B3LYP-D4_kJ_per_mol": 60.7}, "rates": [{"celsius": 25, "barrier_by_ωB97M-V_kJ_per_mol": 57.7, "log10_of_the_rate_per_second_with_1_mol_per_L_of_etchant": {"ωB97M-V": 2.7, "PBE0-D3(BJ)": 2.8, "r²SCAN-D4": 3.6, "LC-ωPBE-D3(BJ)": 2.4, "CCSD(T)": 1.0, "ωB97M-V in C-PCM": 3.8}, "log10_of_the_dilute_rate_constant_from_the_separate_reactants_by_ωB97M-V_L_per_mol_s": 2.7}, {"celsius": 80, "barrier_by_ωB97M-V_kJ_per_mol": 69.3, "log10_of_the_rate_per_second_with_1_mol_per_L_of_etchant": {"ωB97M-V": 2.6, "PBE0-D3(BJ)": 2.7, "r²SCAN-D4": 3.4, "LC-ωPBE-D3(BJ)": 2.4, "CCSD(T)": 1.2, "ωB97M-V in C-PCM": 3.5}}], "net_reaction": {"about": "That bond's reaction with the neutral reagent, between separate molecules in the continuum with no explicit water, each at 1 mol/L but for water, which is pure. Against eight measured equilibria, ωB97M-V's net reactions are 28 kJ/mol (109%) too favourable for the four in which HF replaces a borate's OH, and 6 (47%) off on average for the rest. Against the NBS tables (Wagman et al., J. Phys. Chem. Ref. Data 11, Suppl. 2, 1982), ωB97M-V in SMD hydrates a lone HF 14 kJ/mol (43%) too weakly, and a water 4 kJ/mol (16%) too strongly, which by itself makes the side with HF too high.", "smiles": "F + O[SiH2][SbH2] >> O[SiH2]F + [SbH3]", "free_energy_at_25_C_kJ_per_mol": {"ωB97M-V": -119.9, "PBE0-D3(BJ)": -100.8, "r²SCAN-D4": -116.6, "LC-ωPBE-D3(BJ)": -110.1, "CCSD(T)": -115.3, "ωB97M-V in C-PCM": -121.6}, "energy_without_thermal_terms_by_ωB97M-V_kJ_per_mol": -111.7}, "other_saddles_or_held_points": {"about": "These are the structures' own B3LYP-D4 energies, with no thermal terms, above the reactants' complex. None is on the paths above.", "list": [{"between": ["the reactants' complex", "intermediate 2"], "is_a_saddle": true, "energy_kJ_per_mol": 75.8, "changing_bonds_ang": ["Si–Sb 2.84", "Si–F 1.73"]}]}, "starts_in_the_search": 9000, "doubts": ["Some of these results are doubtful; see the notes after them."], "series": ["SiH₂(OH) bound to a dopant, in which what changes is the group that leaves", "SiH₂(OH)–SbH₂ with each etchant"], "structures_ang": {"the separate cluster": ["O -0.702 0.194 1.533", "Si -0.836 0.371 -0.122", "Sb 1.322 -0.188 -1.454", "H -0.374 -0.653 1.872", "H -1.944 -0.478 -0.640", "H -1.207 1.795 -0.306", "H 2.279 0.631 -0.284", "H 1.463 -1.673 -0.599"], "the reactants' complex": ["O -1.401 -0.819 -0.307", "Si -2.526 0.383 -0.514", "Sb -1.602 2.813 -0.465", "F 1.497 0.483 2.181", "F -0.121 -1.138 1.930", "O 2.161 1.199 -0.368", "O 1.439 -2.887 0.450", "O 1.055 -1.028 -1.666", "H -0.949 -0.914 0.579", "H -3.586 0.272 0.526", "H -3.136 0.130 -1.843", "H -0.622 2.443 0.896", "H -0.343 2.390 -1.558", "H 0.743 -0.261 2.080", "H 1.492 1.862 -0.604", "H 1.954 0.974 0.567", "H 1.415 -2.332 -0.360", "H 0.888 -2.371 1.075", "H 0.135 -0.948 -1.334", "H 1.507 -0.250 -1.265"], "saddle 1": ["O 1.795 -2.463 -2.597", "Si 0.677 -1.432 -1.824", "Sb 1.221 -1.558 0.715", "F -0.864 0.187 -0.907", "F -0.598 4.297 -0.786", "O -0.173 1.537 2.544", "O -2.159 0.076 1.325", "O 0.401 2.224 -0.080", "H 1.808 -3.382 -2.291", "H 1.054 -0.165 -2.481", "H -0.653 -1.955 -2.220", "H -0.286 -2.297 1.078", "H 1.972 -3.105 0.558", "H -0.184 3.408 -0.478", "H -0.919 0.980 2.202", "H 0.525 0.896 2.752", "H -2.123 -0.843 1.631", "H -1.696 0.065 0.438", "H -0.086 1.430 -0.473", "H 0.287 2.100 0.894"], "intermediate 1": ["O -0.392 0.386 -0.938", "Si 1.129 -0.078 -1.939", "Sb 2.488 -0.527 0.255", "F -2.114 1.556 -2.091", "F 2.567 -0.422 -2.910", "O -0.057 1.969 1.253", "O -1.210 0.022 2.807", "O -1.653 -1.560 0.599", "H -1.350 1.029 -1.583", "H 1.090 1.309 -2.475", "H 0.372 -1.157 -2.632", "H 3.298 -1.913 -0.363", "H 1.276 -1.504 0.979", "H -0.814 -0.364 -0.454", "H -0.128 1.442 0.413", "H 0.895 2.021 1.430", "H -0.795 0.782 2.326", "H -2.018 0.383 3.202", "H -1.053 -2.318 0.679", "H -1.532 -1.057 1.443"], "saddle 2": ["O -1.518 -0.565 -0.502", "Si -2.462 0.435 0.419", "Sb -0.042 2.687 -0.015", "F -3.636 -0.681 0.795", "F 0.464 -0.110 -2.278", "O 2.437 0.364 -1.002", "O 2.413 -1.448 0.948", "O -0.069 -2.562 0.767", "H -0.823 -0.220 -1.104", "H -1.970 0.747 1.769", "H -3.250 1.447 -0.299", "H -0.648 4.033 0.890", "H -0.376 3.511 -1.501", "H 2.218 1.215 -0.566", "H -0.636 -1.884 0.329", "H 2.465 -0.311 -0.260", "H 3.055 -2.160 0.805", "H 1.333 0.091 -1.737", "H -0.479 -2.706 1.634", "H 1.523 -1.885 0.909"], "intermediate 2": ["O -1.502 -0.824 -0.923", "Si -2.572 0.402 -0.994", "Sb 0.379 2.703 0.769", "F -3.708 0.051 -2.110", "F 0.535 -0.729 -2.415", "O 2.118 0.159 -0.904", "O 2.272 -1.731 0.905", "O -0.300 -1.177 1.601", "H -0.706 -0.817 -1.548", "H -3.287 0.484 0.289", "H -1.964 1.665 -1.450", "H -0.921 1.686 1.299", "H 1.136 2.544 2.319", "H 1.650 0.918 -0.416", "H -0.745 -1.173 0.724", "H 2.263 -0.557 -0.203", "H 1.349 -1.598 1.248", "H 1.371 -0.261 -1.645", "H -0.223 -0.227 1.804", "H 2.856 -1.521 1.650"], "saddle 3": ["O -1.497 -0.818 -0.923", "Si -2.575 0.390 -1.005", "Sb 0.519 2.615 0.699", "F -3.729 0.016 -2.098", "F 0.416 -0.786 -2.429", "O 2.102 0.234 -0.906", "O 2.286 -1.689 0.974", "O -0.345 -1.244 1.578", "H -0.687 -0.824 -1.586", "H -3.280 0.512 0.283", "H -1.988 1.652 -1.496", "H -0.815 1.642 1.210", "H 1.333 2.310 2.193", "H 1.476 1.141 -0.293", "H -0.768 -1.173 0.690", "H 2.259 -0.466 -0.210", "H 1.344 -1.585 1.267", "H 1.426 -0.180 -1.560", "H -0.296 -0.317 1.870", "H 2.820 -1.433 1.742"], "the products' complex": ["O 1.489 -0.264 -0.365", "Si 1.872 0.265 1.199", "Sb -1.328 -2.538 0.073", "F 2.376 -1.341 1.666", "F 1.366 1.888 0.721", "O -2.420 0.977 -0.952", "O -1.262 2.646 0.996", "O -0.032 0.857 -2.294", "H 1.578 -1.221 -0.488", "H 0.810 0.250 2.237", "H 3.238 0.786 1.461", "H 0.011 -2.985 -0.906", "H -1.980 -4.128 -0.005", "H 0.312 1.747 -2.465", "H -2.485 0.088 -0.566", "H -0.466 -2.911 1.510", "H -1.725 2.071 0.346", "H -0.321 2.389 0.910", "H -1.589 0.938 -1.490", "H 0.556 0.485 -1.587"]}, "notes_on_the_results": {"doubts": ["For saddle 1: the surface is so flat that the vibrations don't confirm it as a saddle."]}, "run_times": ["search by a learned potential (OrbMol-v2) plus a model of solvation, 3 runs (12 to 20 atoms): 138 to 1,336 s each on 16 vCPUs (AMD EPYC).", "convergence of saddles, with the descents to their ends, by B3LYP-D4 in C-PCM water, in PySCF, 4 runs (20 atoms): 487 to 608 s each on 8 vCPUs (AMD EPYC, Intel Xeon).", "relaxation of the lowest candidates by B3LYP-D4 in C-PCM water, in PySCF, 6 runs (20 atoms): 59 to 338 s each on 8 vCPUs (AMD EPYC, Intel Xeon).", "vibrations by B3LYP-D4 in C-PCM water, in PySCF, 7 runs (20 atoms): 275 to 372 s each on 16 vCPUs (AMD EPYC, Intel Xeon).", "def2-TZVPD single points in PySCF, in four functionals in SMD water, and in ωB97M-V also in C-PCM and a vacuum, 15 runs (2 to 20 atoms): 11 to 459 s each on 4 vCPUs (AMD EPYC, Intel Xeon).", "search by a learned potential (OrbMol-v2) plus a model of solvation, 4 runs (2 to 8 atoms): 11 to 99 s each on 4 vCPUs (AMD EPYC).", "relaxation of the lowest candidates by B3LYP-D4 in C-PCM water, in PySCF, 8 runs (2 to 12 atoms): 12 to 130 s each on 4 vCPUs (AMD EPYC, Intel Xeon).", "vibrations by B3LYP-D4 in C-PCM water, in PySCF, 7 runs (2 to 12 atoms): 7 to 189 s each on 4 vCPUs (AMD EPYC, Intel Xeon)."]}